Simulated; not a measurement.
{"formula": "ZrVCr", "space_group": "Imma", "property": "magnetic ground state among collinear orders", "method": {"name": "r²SCAN", "program": "dft", "known_error": "On metals of V to Ni other than oxides and halides in our tests, it told rightly whether a magnet has a net moment or is an antiferromagnet in 82 of 96, made strong magnets' net moments 14% too large on average, and gave moments to 13 of 22 that have no magnetic order. Its competing phases and elements may have used any of our builds. Put on one zero, their energies agreed within 0.13 meV per atom in nine of ten, but about one magnetic run in fifty ended in another state."}, "notes": ["The moments are spins alone, and a site's is that within a sphere whose radius is about 0.4 of its atom's shortest bond.", "r²SCAN puts the magnetic metals Cr, Fe and Co too low in energy beside many of their compounds, so one that has been made can seem unstable, most of all where that element is among its competing phases.", "Plain r²SCAN's moments in the antiferromagnetic metals that we tested were about right where the measured ones are large, but 1 to 2 μB too high where those are about 2 μB or less. Plain r²SCAN also gives moments, small or large, to many metals that have no magnetic order."], "caution": "Some of these results are doubtful; see the notes after them.", "values": {"magnetic_order": "antiferromagnetic", "kind_of_order_is_decided_in_this_method": true, "net_moment_μB_per_formula_unit": 0.0, "site_moments_μB": {"V": [0.45, -0.45], "Cr": [2.27, -2.27]}, "list_of_orders": [{"order": "the ground state's order (spins opposed in all of the Cr–Cr pairs at 2.55 Å, all of the V–V pairs at 2.59 Å, half of the Cr–V pairs at 2.61 Å and all of the Cr–Cr pairs at 4.55 Å)", "energy_meV_per_magnetic_atom": -80}, {"order": "spins opposed in all of the Cr–Cr pairs at 2.55 Å and all at 4.55 Å (no moment on V)", "energy_meV_per_magnetic_atom": -78}, {"order": "spins opposed in all of the Cr–Cr pairs at 2.55 Å and none at 4.55 Å (no moment on V)", "energy_meV_per_magnetic_atom": -7.7}, {"order": "Cr opposed to V (spins opposed in none of the Cr–Cr pairs at 2.55 Å, none of the V–V pairs at 2.59 Å, all of the Cr–V pairs at 2.61 Å and none of the Cr–Cr pairs at 4.55 Å) (1.3 μB on V and 1.7 μB on Cr)", "energy_meV_per_magnetic_atom": 0}]}, "structure": {"cell": {"a": 5.102, "b": 5.178, "c": 7.487}, "sites": [["Zr", "4e", 0, 0.25, 0.6259], ["V", "4a", 0, 0, 0], ["Cr", "4c", 0.25, 0.25, 0.25]], "relaxed_in": "r²SCAN", "starting_structure": "a calculated one from the Alexandria database"}, "ground_state": {"method": "r²SCAN", "program": "dft", "energy_above_hull_meV_per_atom": 66}, "notes_on_the_results": {"notes": ["By their coarse meshes of k-points, the list's energies can be several meV off.", "Spins are opposed in all of the Cr–Cr pairs at 2.55 Å. The spins form alternating (101) layers, 2.1 Å apart.", "This is the lowest state found from 19 collinear starts. The list's distances and energies, per Cr, are from rougher runs with fewer k-points, on one structure close to the final one. With the two compared states relaxed and with the full k-points, this state lies 15.9 meV per Cr below the state that parallel spins led to. Some spins of a parallel start turned over by themselves, so there is no relaxed parallel state to compare with.", "In its magnetic order, a distortion strains the crystal by up to 0.2%, which is averaged out in the structure that is given."]}}